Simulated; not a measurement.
{"formula": "CoGaGe", "space_group": "P4/nmm", "property": "electric field gradients and quadrupole couplings", "method": {"name": "r²SCAN", "program": "dft", "known_error": "In our tests on 74 crystals, none a known magnet or with a U, 83 quadrupole couplings lay typically 10% from the measured ones, but small ones can be far off, and in four salts with nearly degenerate d orbitals Fe's Mössbauer splittings were mostly 1.6 to 3 times too large."}, "notes": ["The gradients are for atoms at rest. Vzz is the tensor's principal value of largest size. A coupling is the size of eQVzz/h, for the isotope's tabulated quadrupole moment Q (Stone, IAEA, INDC(NDS)-0833, 2021).", "The gradients are those of the magnetic state, whose order, uneven filling of the orbitals or slight distortion can give a site a gradient or an asymmetry that the structure's symmetry forbids. Where it makes a site's atoms differ, the largest is given. An NQR line leaves out the hyperfine field of that order, which would split it.", "The remaining notes are on the crystal's structure and ground state.", "r²SCAN can give a metal moments that are too large, or that the real one lacks, and can choose the wrong order."], "caution": "Some of these results are doubtful; see the notes after them.", "values": {"sites": {"Co": {"Vzz_1e21_V_per_m2": -3.35, "asymmetry": 0.0, "isotope": "59Co", "quadrupole_coupling_size_MHz": 34.1, "highest_NQR_line_MHz": 7.3}, "Ga": {"Vzz_1e21_V_per_m2": -5.23, "asymmetry": 0.0, "Vzz_axis": "along c (towards a neighbouring Ge)", "isotope": "69Ga", "quadrupole_coupling_size_MHz": 21.6, "highest_NQR_line_MHz": 10.8}, "Ge": {"Vzz_1e21_V_per_m2": -6.71, "asymmetry": 0.0, "isotope": "73Ge", "quadrupole_coupling_size_MHz": 31.8, "highest_NQR_line_MHz": 5.3}}}, "structure": {"origin_choice": 2, "cell": {"a": 3.959, "c": 5.433}, "sites": [["Co", "2a", 0.75, 0.25, 0], ["Ga", "2c", 0.25, 0.25, 0.279], ["Ge", "2c", 0.25, 0.25, 0.7369]], "relaxed_in": "r²SCAN", "starting_structure": "a guess, made by putting other elements into another crystal's structure, and relaxing or resizing it with learned potentials"}, "ground_state": {"method": "r²SCAN", "program": "dft", "energy_above_hull_meV_per_atom": 0, "magnetic_order": "antiferromagnetic", "kind_of_order_is_decided_in_this_method": false}, "notes_on_the_results": {"notes": ["By Löwdin's projections, Ga's p orbital along the axis of Vzz holds 0.77 electrons, and the two across it 0.69 each on average. These counts move charge from anions to cations, so they compare only between sites with like neighbours, and to about 0.03 electron. In our tests an imbalance of under 0.2 electron followed the gradient poorly.", "At Co and Ge, a coarser mesh of k-points may change the gradient by up to a quarter, or by 0.04 × 10²¹ V/m² where it is small.", "The remaining notes are on the crystal's structure and ground state.", "Learned potentials relaxed some other structures of this formula and put them higher, and DFT didn't calculate them, so one may still be lower.", "The magnetic order is undecided, since the lowest states are too close to rank with confidence."]}, "run_times": {"this_property": ["r²SCAN single point with electric field gradients, 2 runs (12 atoms, spin-polarised): 10 s (486 k-points) and 17 s (1,024 k-points) on 16 vCPUs (AMD EPYC).", "r²SCAN single point (12 atoms, 486 k-points, spin-polarised): 10 s on 16 vCPUs (AMD EPYC).", "Together these used 9.9 vCPU-minutes."]}}